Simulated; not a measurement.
{"formula": "MnNi6Pt5", "space_group": "Cmmm", "property": "magnetocrystalline anisotropy and orbital moments", "method": {"name": "r²SCAN with spin–orbit coupling, in the projected form, by second variation, summed by tetrahedra", "program": "dft", "known_error": "On 20 ferromagnetic metals in our tests, given their measured structures and orders, it had the measured easy direction for 16 and the anisotropy constant within a factor of two for 10, but another order can reverse its sign. r²SCAN has no unique form for spins that can tilt. On 60 random magnets with small cells, in the DFT code but with smearing, older PAW data and coarser k-meshes, the spin–orbit part in its multicollinear form, which we trust less, differed from the projected form's by a median of 21%, and had the other sign for 6. In the projected form, second variation came within 10% of self-consistent runs for 56 of the 58 of those that had both."}, "notes": ["The anisotropy field is 2K/M, the magnetic hardness is √(K/μ₀M²), and the bound on the energy product is for a coercivity as large as that field.", "With so heavy an element, second variation can be a third off a self-consistent result.", "The anisotropy is for 0 K, and includes the dipolar energy. We haven't tested the orbital moments against measurements.", "An element's sites are numbered as they come in the structure.", "The remaining notes are on the crystal's structure and ground state.", "r²SCAN can give a metal moments that are too large, or that the real one lacks, and can choose the wrong order."], "structure": {"cell": {"a": 3.776, "b": 11.347, "c": 7.278}, "sites": [["Mn", "2a", 0, 0, 0], ["Ni", "4l", 0, 0.5, 0.251], ["Ni", "8n", 0, 0.1662, 0.2487], ["Pt", "2d", 0, 0, 0.5], ["Pt", "4i", 0, 0.3379, 0], ["Pt", "4j", 0, 0.334, 0.5]], "relaxed_in": "r²SCAN", "starting_structure": "a calculated one from the Alexandria database"}, "values": {"anisotropy_constant_MJ_per_m3": 1.25, "anisotropy_energy_meV_per_magnetic_atom": 0.17, "easy_axis": "b", "hard_axis": "a", "direction_is_clear_of_the_k_point_error": true, "anisotropy_field_T": 3.9, "magnetic_hardness_parameter": 1.57, "bound_on_the_energy_product_kJ_per_m3": 127, "spin_magnetisation_T": 0.8, "orbital_moments_μB": {"spins along b": {"Mn": 0.026, "Ni1": -0.002, "Ni2": 0.013, "Pt1": 0.157, "Pt2": 0.097, "Pt3": 0.103}, "spins along c": {"Mn": 0.039, "Ni1": 0.042, "Ni2": 0.05, "Pt1": 0.09, "Pt2": 0.052, "Pt3": 0.078}}}, "ground_state": {"method": "r²SCAN", "program": "dft", "energy_above_hull_meV_per_atom": 45, "magnetic_order": "ferromagnetic"}, "notes_on_the_results": {"notes": ["Spin–orbit coupling is added to the collinear state by second variation. In r²SCAN the spin moments within atomic spheres are Mn 3.80, Ni1 0.95, Ni2 0.94, Pt1 0.33, Pt2 0.30, Pt3 0.34 μB. The magnetic atoms are taken to be those of Mn, Ni1 and Ni2.", "The easiest direction is b. Spins along c cost 0.174 meV per magnetic atom more, and along a, the hardest, 0.228. The barrier between the first two is K = 1.25 MJ/m³, to within about 0.15 from the k-points and how they are summed.", "In meV per magnetic atom, the energy along c less that along b is made of +0.134 from spin–orbit coupling in second variation with smearing, +0.041 from removing the smearing and −0.001 from the dipolar fields between the atoms (without a sample's shape). Half the change in each element's spin–orbit energy is Mn −0.041, Ni −0.241, Pt +0.249. That splits what two elements cause together equally between them, and would add up to the first part if second order were exact. Here the shares add up to −0.033, which is far from it, so they are at best a rough guide to which element causes the anisotropy.", "Orbital moments are means over a site's atoms, projected on orthogonalised (Löwdin) atomic orbitals, in second variation, and positive where parallel to the atom's spin.", "The dipolar part is summed over the spin density of the run without spin–orbit coupling. It leaves out each atom's field on itself, taking an atom to be all the points that lie nearest to it.", "In its projected form, r²SCAN sees the spin density only along the direction that is being tested, so a tilt of the spins away from that direction has no exchange field.", "By the DFT code's own check, second variation's spin–orbit part may be off even in sign, through terms of higher order in the coupling or too coarse a k-mesh.", "The finest k-mesh has 8,100 points. The directions' energies are summed on it by tetrahedra, which have no smearing but converge more slowly with the k-mesh. The density, the spin and orbital moments and the elements' shares have a Gaussian smearing of 0.1 eV. The PAW data and the cutoff, of 627 eV, are the defaults of the DFT code."]}, "run_times": {"this_property": ["r²SCAN single point (12 atoms, 300 k-points, spin-polarised): 38 s on 8 vCPUs (Intel Xeon).", "NumPy and SciPy, dipolar sum over the spin density: 6 s on 8 vCPUs (Intel Xeon).", "r²SCAN single point with force-theorem magnetic anisotropy, continued from the converged state, 2 runs (12 atoms, 300 k-points, spin-polarised): 5.6 min (2,400-point k-mesh for the non-self-consistent bands) and 13 min (8,100-point k-mesh for the non-self-consistent bands) on 8 vCPUs (Intel Xeon).", "Together these used 2.6 vCPU-hours."]}}